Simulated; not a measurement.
{"formula": "RuAl2", "space_group": "Fddd", "property": "point defect", "of": {"defect": "Si on Al's site"}, "method": {"name": "HSE06 supercell at one k-point, with the atoms held where r²SCAN left them after a search in PBEsol, and corrected for its size", "program": "VASP 6.6.1, with our DFT code for the band gap and the permittivities, and pydefect 0.10.1 for the correction", "known_error": "Twenty donors' levels were 0.13 eV from measured ones on average, but the eight deeper than 0.1 eV were 0.3 off and the worst 1.2."}, "notes": ["Charges from +1 to −1 were calculated, in a supercell of 72 atoms whose images lie 9.9 Å apart. There, at one mean-value k-point, away from Γ, VASP relaxed ten defect structures with PBEsol, and then, with r²SCAN, the best at each charge that the defect held. A relaxation stops, often at its first step in the second functional, once it is predicted to gain under 4 meV more in the first or 8 meV in the second, and that gain is counted. One that runs out of steps may have up to 50 meV left. The size correction (after Kumagai and Oba) uses a static permittivity of 31 to 59 by axis.", "Only the nearest neighbours are listed, so longer bonds may be left out.", "A shallow level's depth isn't the hybrid's own, since the model takes its mass and permittivity from the study in r²SCAN.", "The remaining notes are on the crystal's structure and ground state.", "In an intermetallic compound, boride, carbide or silicide of a transition metal, the gap in r²SCAN can be too wide as well as too narrow."], "caution": "Some of these results are doubtful; see the notes after them.", "values": {"host_band_gap_eV": 0.59, "stable_charges": [1, 0], "transition_levels": [{"charges": "+1/0", "above_valence_band_eV": 0.58, "below_conduction_band_eV": 0.01, "kind": "shallow donor"}]}, "structure": {"origin_choice": 2, "cell": {"a": 4.707, "b": 7.979, "c": 8.783}, "sites": [["Ru", "8a", 0.125, 0.125, 0.125], ["Al", "16f", 0.125, 0.454, 0.125]], "relaxed_in": "r²SCAN", "starting_structure": "a calculated one from the Materials Project"}, "ground_state": {"method": "r²SCAN", "program": "our DFT code", "energy_above_hull_meV_per_atom": 0, "magnetic_order": "none"}, "notes_on_the_results": {"notes": ["VASP then ran HSE06 on two of the defect's structures and on the perfect cell, with the atoms held. Those are the states that were stable in r²SCAN or might become so, and the hybrid hasn't tested any other charge. The valence-band top is the perfect cell's highest level, moved by r²SCAN's step from its k-point to the true top, and the gap of 0.6 eV is HSE06's by our DFT code.", "As the Fermi level rises through the gap, the defect's charge goes from +1 to 0. (+1/0) is shallow: no deeper state of its electron was found, and a hydrogen-like model with a calculated band mass of 1.5 free-electron masses binds it by roughly 0.011 eV. No negative state was found to be stable in the gap.", "Counting from the valence-band top, the study from r²SCAN's energies, in the same gap, has (+1/0) shallow, about 0.011 eV from the conduction-band bottom by a hydrogen-like model.", "At a charge of +1, it has 5 Ru at 2.51 to 2.67 Å and 5 Al at 2.58 to 2.71 Å, where Al had 5 Ru at 2.57 to 2.72 Å and 5 Al at 2.60 to 2.73 Å.", "In HSE06 some of the charge is in a band at a charge of 0, so that state is left out.", "This method can miss carriers that trap themselves on low-spin Co in its oxides, so it may miss one on Ru here, and a shallow level may in truth be deep. At a charge of −1 the extra electrons spread widely from each of the search's usual starting structures that settled in PBEsol, whose conduction band lies too low. So four distorted starting structures were relaxed again at a k-point where that band lies 0.10 eV higher. None gave a settled structure with those electrons localised in the gap. A DX centre isn't ruled out.", "These further numbers aren't settled. A state at a charge of 0 isn't counted, since some of the charge is in a band. If it is counted, then by HSE06's own states, at +1 and 0, (+1/0) lies 0.06 eV inside the conduction band. The energy of so spread an electron depends on the cell. At its one k-point, the perfect crystal's lowest empty level lies 0.31 eV above the conduction-band bottom, and the electron gains up to 0.13 eV by exchange with itself."]}, "run_times": {"this_property": ["Our DFT code, r²SCAN single point (6 atoms, 5×5×5 k-mesh): 5 s on 4 vCPUs (AMD EPYC).", "Our DFT code, HSE06 single point with band energies (6 atoms, 180 k-points, bands at 7 k-points): 73 s on 16 vCPUs (AMD EPYC).", "Our DFT code, r²SCAN single point with band energies (6 atoms, 256 k-points, bands at 4 k-points): 7 s on 4 vCPUs (AMD EPYC).", "Our DFT code, r²SCAN DFPT Γ-point phonons, permittivity and Born charges with their ground state (6 atoms, 256 k-points, further k-points of its own for the field's response): 17 s on 16 vCPUs (AMD EPYC).", "pydefect, finite-size charge corrections, 10 runs: 1 to 3 s each on 4 vCPUs (AMD EPYC), summing to 23 s.", "Its runs, timed or not, include those on the perfect crystal, and the semilocal search for the defect's structures."]}}